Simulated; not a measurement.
{"formula": "Ru2TiSi", "space_group": "P4/mmm", "property": "orbital make-up of the electronic states", "method": {"name": "r²SCAN, with Löwdin's projections of the states", "program": "our DFT code", "known_error": "In our tests on 61 crystals, our DFT code and VASP agreed within 0.05 eV on a centre and 1 point on a share nine times in ten, but another choice of orbitals often changes a share by 10 to 60% of itself, and typically moves a centre by 0.1 eV, or by 0.3 for an early metal's d and 0.7 for a metal's p."}, "notes": ["Our DFT code projects the states on free atoms' orbitals, made orthogonal by Löwdin's method, and our own script averages over energy, so counts and shares are approximate.", "A shell's centre is the mean energy of the middle 80% of its filled states, over all its element's atoms, and its marks are the means around their 10% and 90% points. Its count includes its share of the bonds, so a formally empty shell has one too.", "Energies are from the Fermi level, and states are counted down to −12 eV, or −17 for Ti 3d and Si 3p. A shell may have gaps between its marks, so its centre is a mean and needn't be a level. Weight in a distant band can pull a mark far out, and the centre too.", "Densities of states are of both spins, and are converged to about 5%, except beside narrow peaks and in dips. Those at the Fermi level are averaged over about 0.1 eV, so beside a steep edge they take in its tail.", "The rest of the states lies in shells that aren't named, such as most elements' outer s, or in no orbital, as between the atoms. Most metals' empty p shells aren't projected on, so their neighbours' counts and shares take in part of that weight."], "values": {"filled_shells": {"Ru 4d": {"electrons_per_atom": 7.5, "centre_eV": -3.4, "lower_mark_eV": -5.8, "upper_mark_eV": -1.5}, "Ti 3d": {"electrons_per_atom": 2.8, "centre_eV": -3.36, "lower_mark_eV": -5.7, "upper_mark_eV": -1.2}, "Si 3p": {"electrons_per_atom": 2.8, "centre_eV": -4.98, "lower_mark_eV": -7.1, "upper_mark_eV": -2.3}}, "states_at_the_fermi_level_per_eV_per_atom": 0.041, "mean_states_per_eV_per_atom_in_ranges_from_the_fermi_level": {"−1.5 to 0 eV": 0.36, "−0.3 to 0 eV": 0.029, "0 to 0.3 eV": 0.055, "0 to 1.5 eV": 0.95}, "shares_at_the_fermi_level_percent": {"Ti 3d": 51, "Ru 4d": 27, "Si 3p": 1, "the rest": 21}, "states_at_the_fermi_level_per_eV_per_atom_of_its_element": {"Ru 4d": 0.022, "Ti 3d": 0.083, "Si 3p": 0.002}}, "structure": {"cell": {"a": 4.179, "c": 3.032}, "sites": [["Ru", "2e", 0, 0.5, 0.5], ["Ti", "1a", 0, 0, 0], ["Si", "1c", 0.5, 0.5, 0]], "relaxed_in": "r²SCAN", "starting_structure": "a calculated one from the Open Quantum Materials Database"}, "ground_state": {"method": "r²SCAN", "program": "our DFT code", "energy_above_hull_meV_per_atom": 79, "magnetic_order": "none"}, "notes_on_the_results": {"notes": ["Within 1.5 eV of the Fermi level the density of states, per eV and atom and averaged over about 0.1 eV, is highest (2.15) at +1.30 eV. Within 1.5 eV of the Fermi level it is lowest (0.025) at −0.30 eV.", "The remaining notes are on the crystal's structure and ground state.", "The crystal lies 79 meV per atom above another structure of this formula, one from the Materials Project in space group Fm-3m."]}, "run_times": {"this_property": ["Our DFT code, r²SCAN single point with density of states (4 atoms, 972 k-points, 5,632-point k-mesh for the density of states): 20 s on 4 vCPUs (AMD EPYC)."]}}